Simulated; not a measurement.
{"formula": "Rb2NaBr3", "space_group": "C2/c", "property": "spin–orbit splittings at the band edges", "method": {"name": "r²SCAN with spin–orbit coupling", "program": "dft", "known_error": "In our tests on 11 semiconductors with no atom heavier than tellurium, r²SCAN's split-off energies were typically 5% under the measured ones (in Carrier and Wei, arXiv:cond-mat/0403409), while its gaps are usually too narrow, and its spin splittings have had only one test against measurement (Sakano et al., arXiv:1205.3005)."}, "notes": ["The bands, and so the gap, were made self-consistent with spin–orbit coupling, with no atom moved.", "The crystal has an inversion, which with time reversal keeps every level twofold, so no band's spins are split.", "The remaining notes are on the crystal's structure and ground state.", "The gap of a halide in r²SCAN+rVV10 is typically 25 to 35% too narrow, by our tests."], "caution": "Some of these results are doubtful; see the notes after them.", "values": {"r²SCAN_gap_without_the_coupling_eV": 4.75, "r²SCAN_gap_with_the_coupling_eV": 4.62, "valence_top_at": "Γ", "conduction_bottom_at": "Γ", "valence_spin_splitting_meV": 0, "valence_spin_splitting_coefficient_α_eV_Å": 0, "conduction_spin_splitting_meV": 0, "conduction_spin_splitting_coefficient_α_eV_Å": 0}, "structure": {"cell": {"a": 14.74, "b": 6.669, "c": 9.065, "beta": 107.91}, "sites": [["Rb", "8f", 0.1725, 0.0002, 0.0863], ["Na", "4e", 0, 0.5216, 0.25], ["Br", "4e", 0, 0.9824, 0.25], ["Br", "8f", 0.1435, 0.4998, 0.5717]], "relaxed_in": "r²SCAN+rVV10", "starting_structure": "a calculated one from the Alexandria database"}, "ground_state": {"method": "r²SCAN+rVV10", "program": "dft", "energy_above_hull_meV_per_atom": 39, "magnetic_order": "none"}, "notes_on_the_results": {"notes": ["Without the coupling, the valence edge at Γ has three levels within 101 meV. With it, the second pair of levels there lies 53 meV lower than the first, and the third 310 meV lower. The closest fit to one threefold level has a split-off energy of 275 meV. That doesn't count as a value, since without the coupling another level lies only 194 meV beyond them, and may be among those pairs.", "Without the coupling, the conduction edge isn't a threefold level that lies clear of the other bands, so it gets no split-off energy."]}, "run_times": {"this_property": ["r²SCAN single point, 2 runs (12 atoms): 16 s (30 k-points) and 29 s (108 k-points) on 4 vCPUs (Intel Xeon).", "r²SCAN single point with band energies (12 atoms, 30 k-points, bands at 74 k-points): 5 s on 16 vCPUs (AMD EPYC).", "r²SCAN single point with band energies (12 atoms, 30 k-points, bands at 5 k-points): 14 s on 4 vCPUs (Intel Xeon).", "r²SCAN+SOC single point with band energies (12 atoms, 30 k-points, with a search for the band edges over many further k-points): 7 s on 16 vCPUs (AMD EPYC).", "Together these used 7.1 vCPU-minutes."]}}